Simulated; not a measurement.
{"formula": "Yb2YSbO6", "space_group": "P2_1/c", "property": "electric field gradients and quadrupole couplings", "method": {"name": "r²SCAN", "program": "dft", "known_error": "In our tests on 74 crystals, 83 quadrupole couplings of various elements lay typically 10% from the measured ones, and within 25% four times in five, though small ones can be far off."}, "notes": ["The gradients are for atoms at rest. Vzz is the tensor's principal value of largest size. A coupling is the size of eQVzz/h, for the isotope's tabulated quadrupole moment Q (Stone, IAEA, INDC(NDS)-0833, 2021). A site's number counts its element's sites in the structure's order.", "Spin–orbit coupling is left out, which can move the gradients at and beside Yb and Sb. In our tests it moved some heavy elements' by next to nothing, and Bi's in Bi₂Se₃ by over half.", "The remaining notes are on the crystal's structure and ground state.", "r²SCAN binds trivalent Yb too weakly, by about 0.6 eV for each Yb atom beyond its usual error, and divalent YbCl₂ by 0.4, in our tests against measurement."], "caution": "Some of these results are doubtful; see the notes after them.", "structure": {"cell": {"a": 5.61, "b": 5.835, "c": 9.855, "beta": 124.66}, "sites": [["Yb", "4e", 0.2668, 0.0549, 0.7492], ["Y", "2a", 0, 0, 0], ["Sb", "2d", 0.5, 0, 0.5], ["O", "4e", 0.1451, 0.0514, 0.2662], ["O", "4e", 0.2706, 0.6853, 0.06], ["O", "4e", 0.3894, 0.213, 0.0683]], "relaxed_in": "r²SCAN", "starting_structure": "a guess, made by putting other elements into another crystal's structure, and relaxing or resizing it with learned potentials"}, "values": {"sites": {"Yb": {"Vzz_1e21_V_per_m2": null}, "Y": {"Vzz_1e21_V_per_m2": 3.42, "asymmetry": 0.43}, "Sb": {"Vzz_1e21_V_per_m2": -2.35, "asymmetry": 0.88, "Vzz_axis": "at 17° to its shortest bond (to O)", "isotope": "121Sb", "quadrupole_coupling_size_MHz": 30.9, "highest_NQR_line_MHz": 8.32}, "O1": {"Vzz_1e21_V_per_m2": 7.3, "asymmetry": 0.17, "isotope": "17O", "quadrupole_coupling_size_MHz": 4.52, "highest_NQR_line_MHz": 1.35}, "O2": {"Vzz_1e21_V_per_m2": 6.76, "asymmetry": 0.38, "isotope": "17O", "quadrupole_coupling_size_MHz": 4.18, "highest_NQR_line_MHz": 1.22}, "O3": {"Vzz_1e21_V_per_m2": 6.87, "asymmetry": 0.4, "isotope": "17O", "quadrupole_coupling_size_MHz": 4.25, "highest_NQR_line_MHz": 1.24}}}, "ground_state": {"method": "r²SCAN", "program": "dft", "energy_above_hull_meV_per_atom": 202, "magnetic_order": "none"}, "notes_on_the_results": {"notes": ["In 10²¹ V/m², Vzz comes out as −17.6 (asymmetry 0.50) at Yb. That isn't given as a value, since the f shell may be partly filled, and this calculation can't be relied on for which of its orbitals are filled.", "By Löwdin's projections, Sb's p orbital along the axis of Vzz holds 0.59 electrons, and the two across it 0.58 each on average. These counts move charge from anions to cations, so they compare only between sites with like neighbours, and to about 0.03 electron. In our tests an imbalance of under 0.2 electron followed the gradient poorly.", "At Y, O1, O2 and O3, a coarser mesh of k-points may change the gradient by up to a quarter, or by 0.04 × 10²¹ V/m² where it is small.", "Where the asymmetry is near 1, Vzz's sign and axis say little.", "The remaining notes are on the crystal's structure and ground state.", "r²SCAN puts ytterbium's filled 4f states too high, which often closes a gap. In that functional the crystal's electrons nearly fill whole bands, so the real one may well be a semiconductor.", "Spin–orbit coupling takes the ground state's density of states at the Fermi level from 0.23 to 0.80 per eV per atom. So large a change may come from a sharp peak, and is then unreliable."]}, "run_times": {"this_property": ["r²SCAN single point with electric field gradients, 2 runs (20 atoms): 39 s (350 k-points) and 47 s (672 k-points) on 16 vCPUs (Intel Xeon).", "r²SCAN single point (20 atoms, 350 k-points): 62 s on 16 vCPUs (Intel Xeon).", "Together these used 39 vCPU-minutes."]}}